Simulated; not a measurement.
{"formula": "Nb2VB2", "space_group": "P4/mbm", "property": "optical response and colour of a metal", "method": {"name": "r²SCAN", "program": "dft", "known_error": "In our tests on 21 metals, its reflectance near 633 nm missed the measured one by 4 percentage points in the median, but by 19 to 28 in copper, TiN and AuAl₂, and in an earlier test by 38 in VN."}, "notes": ["The spectrum is that of independent particles, without local fields or spin–orbit coupling. The free electrons' damping isn't calculated, but taken as 0.1 eV. The transitions between bands are smeared by 0.1 eV, and their lifetimes, which would smooth peaks and dips, are left out.", "A reflectance is a flat surface's at normal incidence, and the colour is that of its mirror reflection in daylight. They and ε are means over polarisations. The film is free-standing and has that mean ε, and the sunlight is AM1.5G. The sphere is far smaller than the wavelength, and a value for a range is a mean over photon energy.", "The lowest plasmon is taken as the first energy at which ε₁ rises through zero with an ε₂ under 2, or under 5 if that zero is sharp. The strongest peak of energy loss can lie far higher. Over 8 eV ε₁ often grazes zero, so the plasmon can be many eV wide, and another zero could have counted. Its energy hasn't been tested against measurement."], "values": {"unscreened_plasma_energy_of_free_electrons_eV": 4.22, "least_unscreened_plasma_energy_over_polarisations_eV": 3.92, "polarisation_of_plasmon_and_onset": "along c", "lowest_plasmon_eV": 22.32, "interband_onset_eV": null, "reflectance_percent": {"450 nm": 50, "550 nm": 53, "633 nm": 56, "650 nm": 55}, "permittivity_at_633_nm": {"ε1": 3.8, "ε2": 26}, "interband_ε2": {"0.5 eV": 45, "0.75 eV": 44, "1 eV": 42, "1.25 eV": 33, "1.5 eV": 28, "2 eV": 25, "3 eV": 18, "5 eV": 13}, "colour_CIELAB": {"L*": 78, "a*": 2, "b*": 4, "C*": 4}, "sunlight_absorbed_by_an_opaque_piece_percent": 43, "daylight_through_a_10_nm_film_percent": 20, "width_of_hyperbolic_range_eV": 0.0, "absorption_of_a_small_sphere_in_water_um2_per_um3": {"400 to 700 nm": 12, "700 to 1350 nm": 4.5}, "mean_interband_ε2_from_800_to_2500_nm": 39}, "structure": {"cell": {"a": 6.014, "c": 3.25}, "sites": [["Nb", "4g", 0.1807, 0.6807, 0], ["V", "2b", 0, 0, 0.5], ["B", "4h", 0.3916, 0.8916, 0.5]], "relaxed_in": "r²SCAN", "starting_structure": "a calculated one from the Open Quantum Materials Database"}, "ground_state": {"method": "r²SCAN", "program": "dft", "energy_above_hull_meV_per_atom": 0, "magnetic_order": "none"}, "notes_on_the_results": {"notes": ["The free electrons' plasma energy is 4.22 eV (3.9 across c and 4.8 along c). The plasmon is given for light polarised along c, where the crystal conducts best. That polarisation's ε₁ first rises through zero at 1.32 eV, but with an ε₂ of 19 that is too damped to count as a plasmon. The lowest zero that is sharp, or has little loss, is the plasmon at 22.32 eV.", "For light polarised along c, the ε₂ of the transitions between bands is already over 1 at 0.3 eV, the lowest energy that is looked at, so no onset is given. A clear window, in which it stays under 1 just above the plasmon, is looked for only where the plasmon lies under 5 eV.", "At 633 nm, depending on the polarisation, it reflects 57% across c and 53% along c, a contrast of 4 points.", "The absorption of a small sphere of it in water has no strong, clear peak between 0.5 and 5 eV, but rises to 40 μm² per μm³ by 5 eV. The sphere's plasmon needs ε₁ near −3.5 and a small ε₂.", "From 0.54 eV to 1.31 eV, ε₁ is negative for one polarisation and positive for another, and that is the widest of several such stretches. But to count as hyperbolic it has to be larger in size than ε₂ in both, and no such range is 0.05 eV wide. Within that stretch it comes nearest at 0.80 eV, where ε is 15 + 51i across c and −18 + 41i along c."]}, "run_times": {"this_property": ["r²SCAN single point with independent-particle optics (10 atoms, 504 k-points, 252-point k-mesh for the optics, 115 bands, k·p interpolation between the k-points): 71 s on 4 vCPUs (AMD EPYC)."]}}